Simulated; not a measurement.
{"layers_of": "SiF", "formula": "SiF", "series": "Only the coverage changes.", "face": "Rh(111)", "about": "Part of a network of reactions for the thermal atomic layer deposition of Rh on itself. The slab was cut from the crystal at rev-vdW-DF2's lattice (a = 3.811 Å), and is 6.6 Å thick, with its lowest 50% of atoms held. In rev-vdW-DF2's tests of this slab with Cl, CO and an adatom, a finer k-mesh than the energies' moved an energy of adsorption by up to 0.01 eV (0.6%), a wider cell (where the site was the same) by 0.04 eV (2.1%), and more held layers by 0.06 eV (3.0%), where the percentages are of those energies' mean size. The clean slab has no moment in rev-vdW-DF2, but r²SCAN+rVV10 has a magnetic state that is 3 meV an atom lower, which isn't used.", "method": "Plane-wave PAW DFT in our DFT code. rev-vdW-DF2 made the structures and vibrations, from starts that learned potentials proposed, and r²SCAN+rVV10, optB88-vdW and RPBE are single points on those structures. optB88-vdW is close kin to rev-vdW-DF2, so their agreement shows little. RPBE has no dispersion, so it binds large fragments too weakly, to the slab and to each other. A star marks what is adsorbed. Energies are electronic, with no zero-point energy unless they say so. PET-MAD ran with D3 dispersion. The slab is Rh64, with its lowest 32 atoms held, in a cell of 1.01 nm² by 25 Å, with a dipole correction. Its k-mesh is 2×2 shifted for structures and 3×3 shifted for energies, which are extrapolated from a Gaussian smearing of 0.2 eV. Each energy had a search for lower electronic states. rev-vdW-DF2's also tested for a magnet, and the other methods have spin only where it found one. Each layer is the lowest that was found with every copy whole and touching the slab, and with no atom of the slab over about 1.8 Å from its site. It has to repeat with the cell, so an order that doesn't fit is missed. Copies may not come within bonding distance, of about 1.25 single bonds, except by metal, Si or B atoms, or as bare P. Nothing here tests a layer against breaking up, or against a compound of the film.", "known_errors": ["Against 9 binding energies of H, O and small molecules on Ru, Rh and Ir, derived from measurements, the mean absolute error was 0.33 eV (29% of the mean size) in rev-vdW-DF2, 0.49 (43%) in r²SCAN+rVV10, 0.33 (29%) in optB88-vdW and 0.29 (25%) in RPBE. In rev-vdW-DF2, all of them were too strong. RPBE's error is mostly that of NH₃ and two alkanes, which it binds too weakly or not at all. In rev-vdW-DF2, 7 differences between them of over 0.2 eV (0.61 on average) were 25% off, and 100% had the right sign. So rev-vdW-DF2 missed our pass mark (0.2 eV and 25%, with differences under 50% off and 85% right in sign). Trends between faces are barely tested. No measured case had a halogen, a precursor or a large ligand, or was on Mo or a compound.", "Against the 7 densest layers seen in vacuum on Ru and Rh, the mean absolute error was 0.10 of a layer (17% of the mean size) in rev-vdW-DF2, 0.14 (23%) in r²SCAN+rVV10, 0.10 (17%) in optB88-vdW and 0.08 (14%) in RPBE. Ours end where one more molecule binds by under 30 kT, partly at assumed temperatures, and Cl's and Br's were 56% and 31% too dense in rev-vdW-DF2, though slow sticking may limit the measured ones. Against 2 measured falls of binding with coverage on Ru, the mean absolute error was 0.18 eV (41% of the mean size) in rev-vdW-DF2, 0.15 (34%) in r²SCAN+rVV10, 0.18 (40%) in optB88-vdW and 0.07 (16%) in RPBE. So rev-vdW-DF2 met our pass mark (20% in the layers, and 0.2 eV and 50% in the falls). No measured case was of a large ligand, or on Mo or a compound.", "For 42 random fragments and faces, a search twice as long from another seed differed by 0.010 eV a copy on average over 216 counts (4% of their mean change with coverage), and 0.24 at worst, where no atom of the slab had moved by over 0.8 Å. Where one had, it was 0.037 eV a copy on average over 69 counts (11% of their mean change with coverage), and 0.23 at worst.", "In 54 random cases with no spin in the narrower cells, VASP's r²SCAN+rVV10 gave the changes in a copy's mean energy with coverage within 0.011 eV of this program's on average (2.4% of their mean size), and 0.05 eV at worst."], "search": "At each count the learned potential PET-MAD began 64 to 96 relaxations, of ordered and random arrangements and of changes to the lowest. Another learned potential also ranked the lowest, with short anneals. DFT relaxed up to 4 of each count, and a lower one may exist.", "reaction": "HF(g) + SiH4(g) → SiF* + 2.5 H2(g)", "how_to_read": "A further copy's energy is the mean for those added since the row before. Structures have z from the clean slab's highest atom. Only the last listed copy vibrates, with everything else still, and it needn't be a typical one.", "clean_face_in_rev-vdW-DF2": {"sides_Å": [[10.78, 0.0], [-5.39, 9.34]], "repeats_of_its_smallest_cell": 16, "work_function_eV": 5.43, "highest_atoms_Å": "Rh -0.01 0.00 -2.17; Rh -1.35 2.34 -2.17; Rh -2.70 4.67 -2.17; Rh -4.05 7.00 -2.17; Rh 2.69 0.00 -2.17; Rh 1.34 2.34 -2.17; Rh -0.01 4.67 -2.17; Rh -1.35 7.01 -2.17; Rh 5.38 0.00 -2.17; Rh 4.04 2.34 -2.17; Rh 2.69 4.67 -2.17; Rh 1.34 7.01 -2.17; Rh 8.08 0.00 -2.17; Rh 6.73 2.34 -2.17; Rh 5.38 4.67 -2.17; Rh 4.04 7.01 -2.17; Rh -0.01 1.56 0.00; Rh -1.35 3.89 0.00; Rh -2.70 6.23 0.00; Rh -4.05 8.56 0.00; Rh 2.69 1.56 0.00; Rh 1.34 3.89 0.00; Rh -0.01 6.23 0.00; Rh -1.36 8.56 0.00; Rh 5.38 1.56 0.00; Rh 4.04 3.89 0.00; Rh 2.69 6.23 0.00; Rh 1.34 8.56 0.00; Rh 8.08 1.56 0.00; Rh 6.73 3.89 0.00; Rh 5.38 6.23 0.00; Rh 4.03 8.56 0.00"}, "layers": [{"copies": 1, "per_nm²": 1.0, "each_further_copy_eV": {"rev-vdW-DF2": -3.14, "r²SCAN+rVV10": -3.36, "optB88-vdW": -3.08, "RPBE": -2.58, "range": "0.78 eV, 26% of their mean size (0.28 eV without RPBE)", "signs": "agree"}, "in_rev-vdW-DF2": {"copies_by_their_bonds": {"Si to 3 Rh": 1}, "bonds_to_the_slab_Å": {"Si–Rh": "2.29"}, "mean_bader_charge_e": 0.81, "work_function_eV": 5.61, "largest_move_of_a_slab_atom_Å": 0.11, "the_last_copy's_wavenumbers_cm-1": "102 102 232 234 287 886", "structure_Å": "F 0.00 9.34 3.27; Si 0.00 9.34 1.67"}}, {"copies": 4, "per_nm²": 4.0, "each_further_copy_eV": {"rev-vdW-DF2": -3.15, "r²SCAN+rVV10": -3.39, "optB88-vdW": -3.08, "RPBE": -2.56, "range": "0.83 eV, 27% of their mean size (0.31 eV without RPBE)", "signs": "agree"}, "mean_of_all_copies_eV": {"rev-vdW-DF2": -3.14, "r²SCAN+rVV10": -3.39, "optB88-vdW": -3.08, "RPBE": -2.57}, "in_rev-vdW-DF2": {"copies_by_their_bonds": {"Si to 3 Rh": 4}, "bonds_to_the_slab_Å": {"Si–Rh": "2.27 to 2.31"}, "to_the_nearest_other_copy_Å": "3.34 to 3.99", "mean_bader_charge_e": 0.85, "work_function_eV": 5.87, "largest_move_of_a_slab_atom_Å": 0.19, "the_last_copy's_wavenumbers_cm-1": "104 108 243 247 295 892", "structure_Å": "F -1.50 5.57 3.39; Si -1.47 5.53 1.79; F 2.61 0.01 3.28; Si 2.62 0.03 1.69; F 9.41 2.13 3.33; Si 9.41 2.18 1.73; F 1.53 7.10 3.31; Si 1.50 7.07 1.72"}}, {"copies": 6, "per_nm²": 6.0, "each_further_copy_eV": {"rev-vdW-DF2": -3.11, "r²SCAN+rVV10": -3.36, "optB88-vdW": -3.04, "RPBE": -2.48, "range": "0.88 eV, 29% of their mean size (0.32 eV without RPBE)", "signs": "agree"}, "mean_of_all_copies_eV": {"rev-vdW-DF2": -3.13, "r²SCAN+rVV10": -3.38, "optB88-vdW": -3.07, "RPBE": -2.54}, "in_rev-vdW-DF2": {"copies_by_their_bonds": {"Si to 3 Rh": 6}, "bonds_to_the_slab_Å": {"Si–Rh": "2.26 to 2.31"}, "to_the_nearest_other_copy_Å": "3.30 to 3.34", "mean_bader_charge_e": 0.85, "work_function_eV": 5.96, "largest_move_of_a_slab_atom_Å": 0.19, "the_last_copy's_wavenumbers_cm-1": "100 107 245 246 298 893", "structure_Å": "F 2.53 3.21 3.40; Si 2.59 3.17 1.81; F 5.57 4.83 3.33; Si 5.52 4.79 1.73; F -1.44 5.50 3.40; Si -1.43 5.49 1.80; F 2.65 -0.24 3.33; Si 2.66 -0.17 1.73; F 9.40 2.16 3.33; Si 9.40 2.19 1.73; F 1.48 7.12 3.33; Si 1.45 7.10 1.73"}}, {"copies": 8, "per_nm²": 7.9, "each_further_copy_eV": {"rev-vdW-DF2": -3.03, "r²SCAN+rVV10": -3.32, "optB88-vdW": -2.94, "RPBE": -2.36, "range": "0.96 eV, 33% of their mean size (0.38 eV without RPBE)", "signs": "agree"}, "mean_of_all_copies_eV": {"rev-vdW-DF2": -3.11, "r²SCAN+rVV10": -3.36, "optB88-vdW": -3.04, "RPBE": -2.49}, "in_rev-vdW-DF2": {"copies_by_their_bonds": {"Si to 3 Rh": 8}, "bonds_to_the_slab_Å": {"Si–Rh": "2.25 to 2.30"}, "to_the_nearest_other_copy_Å": "3.23", "mean_bader_charge_e": 0.86, "work_function_eV": 5.98, "largest_move_of_a_slab_atom_Å": 0.16, "the_last_copy's_wavenumbers_cm-1": "106 112 262 264 304 891", "structure_Å": "F 2.57 3.19 3.39; Si 2.60 3.17 1.79; F 5.26 7.85 3.39; Si 5.29 7.84 1.79; F 5.52 4.59 3.37; Si 5.49 4.61 1.77; F -1.48 5.52 3.39; Si -1.45 5.50 1.79; F 6.61 0.85 3.39; Si 6.64 0.84 1.79; F 2.83 -0.08 3.37; Si 2.79 -0.06 1.77; F 9.56 2.26 3.37; Si 9.53 2.28 1.77; F 1.48 6.92 3.37; Si 1.45 6.95 1.77"}}, {"copies": 10, "per_nm²": 9.9, "each_further_copy_eV": {"rev-vdW-DF2": -2.11, "r²SCAN+rVV10": -2.43, "optB88-vdW": -2.0, "RPBE": -1.45, "range": "0.98 eV, 49% of their mean size (0.43 eV without RPBE)", "signs": "agree"}, "mean_of_all_copies_eV": {"rev-vdW-DF2": -2.91, "r²SCAN+rVV10": -3.18, "optB88-vdW": -2.83, "RPBE": -2.29}, "in_rev-vdW-DF2": {"copies_by_their_bonds": {"Si to 3 Rh": 8, "Si to 4 Rh": 2}, "bonds_to_the_slab_Å": {"Si–Rh": "2.21 to 2.88"}, "to_the_nearest_other_copy_Å": "2.90 to 2.98", "contacts_of_bonding_length_between_copies": {"Si–Si": 2}, "mean_bader_charge_e": 0.86, "work_function_eV": 5.98, "largest_move_of_a_slab_atom_Å": 0.43, "the_last_copy_is_bonded": "Si to 3 Rh", "the_last_copy's_wavenumbers_cm-1": "128 141 272 283 303 895", "structure_Å": "F 6.37 2.12 3.48; Si 6.50 2.19 1.88; F -0.12 8.11 3.45; Si -0.08 7.95 1.86; F -0.70 2.51 3.36; Si -0.80 2.49 1.76; F 1.65 5.62 3.49; Si 1.51 5.54 1.89; F 5.09 4.94 3.44; Si 5.19 4.84 1.85; F -2.77 9.29 3.35; Si -2.72 9.32 1.76; F 2.93 2.83 3.45; Si 2.81 2.94 1.86; F -2.22 5.14 3.36; Si -2.30 5.06 1.76; F 8.16 -0.41 3.44; Si 8.14 -0.27 1.85; F 5.47 7.83 3.37; Si 5.43 7.80 1.78"}}, {"copies": 12, "per_nm²": 11.9, "mean_of_all_copies_eV": {"rev-vdW-DF2": -2.62, "r²SCAN+rVV10": -2.9, "optB88-vdW": -2.53, "RPBE": -1.98}, "in_rev-vdW-DF2": {"copies_by_their_bonds": {"Si to 3 Rh": 6, "Si to 4 Rh": 6}, "bonds_to_the_slab_Å": {"Si–Rh": "2.26 to 2.91"}, "to_the_nearest_other_copy_Å": "2.49 to 2.78", "contacts_of_bonding_length_between_copies": {"Si–Si": 10}, "mean_bader_charge_e": 0.76, "work_function_eV": 6.23, "largest_move_of_a_slab_atom_Å": 1.37, "the_last_copy_is_bonded": "Si to 4 Rh", "the_last_copy's_wavenumbers_cm-1": "140 183 205 275 345 852", "structure_Å": "F 4.05 2.50 3.44; Si 4.04 2.51 1.85; F 5.57 7.83 3.48; Si 5.53 7.81 1.89; F 4.09 5.27 3.48; Si 4.08 5.31 1.89; F 6.86 2.36 3.39; Si 7.14 2.54 1.82; F -1.31 6.89 3.39; Si -1.33 6.55 1.82; F 0.13 9.26 3.45; Si 0.14 9.26 1.86; F 6.91 5.35 3.38; Si 7.49 5.01 1.92; F 2.53 7.87 3.50; Si 2.57 7.85 1.91; F 9.44 0.93 3.40; Si 9.44 1.46 1.88; F 1.22 5.36 3.40; Si 0.76 5.10 1.88; F 2.55 -0.09 3.44; Si 2.54 -0.08 1.85; F 1.26 2.38 3.39; Si 0.92 2.58 1.83"}}, {"copies": 13, "per_nm²": 12.9, "mean_of_all_copies_eV": {"rev-vdW-DF2": -2.47, "r²SCAN+rVV10": -2.72, "optB88-vdW": -2.38, "RPBE": -1.81}, "in_rev-vdW-DF2": {"copies_by_their_bonds": {"Si to 3 Rh": 12, "no bond to the slab": 1}, "bonds_to_the_slab_Å": {"Si–Rh": "2.24 to 2.98"}, "to_the_nearest_other_copy_Å": "2.36 to 2.70", "contacts_of_bonding_length_between_copies": {"Si–Si": 21}, "mean_bader_charge_e": 0.67, "work_function_eV": 6.33, "largest_move_of_a_slab_atom_Å": 0.27, "the_last_copy_is_bonded": "Si to 3 Rh", "the_last_copy's_wavenumbers_cm-1": "158 186 292 303 317 903", "structure_Å": "F 8.25 3.20 3.42; Si 8.15 3.14 1.83; F 2.84 4.58 3.41; Si 2.87 4.57 1.81; F -0.14 4.58 3.41; Si -0.17 4.56 1.82; F 1.35 2.33 3.44; Si 1.35 2.10 1.84; F -4.04 8.55 4.71; Si -4.03 8.55 3.11; F 5.23 3.20 3.42; Si 5.33 3.15 1.83; F 4.05 7.00 3.44; Si 4.25 7.12 1.84; F 9.40 0.80 3.28; Si 10.31 0.27 2.04; F -1.35 7.00 3.44; Si -1.55 7.12 1.84; F 4.09 0.80 3.29; Si 3.18 0.27 2.04; F 6.74 5.40 3.28; Si 6.74 6.44 2.04; F 6.74 0.59 3.42; Si 6.74 0.71 1.83; F 1.35 7.17 3.41; Si 1.35 7.20 1.82"}}, {"copies": 14, "per_nm²": 13.9, "each_further_copy_eV": {"rev-vdW-DF2": 2.7, "r²SCAN+rVV10": 2.17, "optB88-vdW": 3.19, "RPBE": 3.67, "range": "1.50 eV, 51% of their mean size (1.02 eV without RPBE)", "signs": "agree"}, "mean_of_all_copies_eV": {"rev-vdW-DF2": -2.1, "r²SCAN+rVV10": -2.37, "optB88-vdW": -1.98, "RPBE": -1.42}, "in_rev-vdW-DF2": {"copies_by_their_bonds": {"Si to 3 Rh": 14}, "bonds_to_the_slab_Å": {"Si–Rh": "2.22 to 2.53"}, "to_the_nearest_other_copy_Å": "2.30 to 2.75", "contacts_of_bonding_length_between_copies": {"Si–Si": 28}, "mean_bader_charge_e": 0.7, "work_function_eV": 6.26, "largest_move_of_a_slab_atom_Å": 0.34, "the_last_copy's_wavenumbers_cm-1": "170 230 276 316 328 901", "structure_Å": "F 3.99 7.08 3.45; Si 3.91 6.92 1.85; F 9.48 2.31 3.51; Si 9.40 2.35 1.92; F -2.41 9.17 3.42; Si -2.45 9.19 1.83; F 2.41 9.09 3.42; Si 2.41 9.17 1.83; F 5.19 4.78 3.59; Si 5.58 4.56 2.03; F 6.87 2.09 3.55; Si 6.57 2.37 1.98; F -2.41 4.67 3.55; Si -2.81 4.80 1.98; F -0.02 7.79 3.35; Si -0.02 7.79 1.75; F 0.07 5.04 3.42; Si 0.00 5.00 1.83; F 3.92 2.23 3.49; Si 4.27 2.33 1.92; F 2.60 4.67 3.45; Si 2.70 4.83 1.85; F 1.32 2.35 3.46; Si 1.39 2.35 1.87; F 6.77 7.16 3.49; Si 6.86 6.81 1.92; F 5.36 9.35 3.46; Si 5.40 9.29 1.87"}}, {"copies": 16, "per_nm²": 15.9, "mean_of_all_copies_eV": {"rev-vdW-DF2": -1.81, "r²SCAN+rVV10": -2.04, "optB88-vdW": -1.71, "RPBE": -1.15}, "in_rev-vdW-DF2": {"copies_by_their_bonds": {"Si to 3 Rh": 10, "Si to 4 Rh": 3, "Si to 1 Rh": 3}, "bonds_to_the_slab_Å": {"Si–Rh": "2.24 to 2.61"}, "to_the_nearest_other_copy_Å": "2.32 to 2.63", "contacts_of_bonding_length_between_copies": {"Si–Si": 36}, "mean_bader_charge_e": 0.57, "work_function_eV": 6.56, "largest_move_of_a_slab_atom_Å": 1.61, "the_last_copy_is_bonded": "Si to 3 Rh", "the_last_copy's_wavenumbers_cm-1": "197 225 284 314 336 815", "structure_Å": "F 6.68 2.16 3.37; Si 6.34 2.71 1.83; F 4.22 7.04 3.38; Si 3.92 6.48 1.83; F 3.98 2.21 4.63; Si 3.97 2.05 3.05; F 2.61 4.79 4.62; Si 2.48 4.87 3.04; F -1.35 7.00 3.38; Si -1.35 7.00 1.80; F 9.38 2.32 3.52; Si 9.42 2.30 1.93; F 5.51 -0.15 3.50; Si 5.23 0.32 1.97; F 1.22 7.15 3.57; Si 1.54 6.84 2.00; F 2.63 -0.18 3.57; Si 2.74 0.25 2.00; F -0.19 4.64 3.50; Si 0.34 4.65 1.97; F 8.13 -0.04 3.52; Si 8.11 0.01 1.93; F 10.79 0.06 3.52; Si 10.76 0.02 1.93; F 1.22 2.48 3.37; Si 1.86 2.49 1.83; F -2.51 4.70 3.57; Si -2.94 4.58 2.00; F 5.53 4.69 4.63; Si 5.66 4.75 3.05; F -3.98 7.18 3.49; Si -4.24 6.71 1.96"}}], "denser_layers": "With 17 copies PET-MAD's relaxations left no such layer: a copy broke up (32 starts). DFT didn't try that count. So the last row is where the search ended, and a real layer may saturate before or after it.", "unevenness": "In rev-vdW-DF2 these counts lie above patches of a thinner and a denser layer: 14 (1.67 eV a cell). Either the copies gather into islands, or the denser layer rebuilds the face, or the cell or the search missed a lower arrangement.", "lower_structures": ["In rev-vdW-DF2, with 14 in the cell, a start in which a copy rose out of contact with the slab ended 1.98 eV a cell lower, so that layer is at best metastable.", "In rev-vdW-DF2, with 16 in the cell, a start in which a copy broke up ended 6.35 eV a cell lower, so that layer is at best metastable."], "whether_the_methods_agree_on_further_copies": {"margin_eV": 0.05, "on_each_member's_sign": {"agree": 6, "disagree": 0}, "on_each_pair's_order": {"agree": 10, "disagree": 0, "too_close_to_tell": 5}}, "doubts": ["Some of these results are doubtful; see the notes after them."], "notes_on_the_results": {"doubts": ["With 12, 16 in the cell, atoms of the slab move by up to 1.6 Å, which the listed structures don't show. So those energies include a lifting of atoms or a rebuilding of the face, which wasn't searched for itself. They can lie several eV a cell above the lowest, so no further copy's energy is listed between such a row and the next."]}, "run_times": ["a search for a fragment's layers with the learned potential PET-MAD (104 atoms): 1,534 s on 16 vCPUs (AMD EPYC).", "anneals by molecular dynamics, and relaxations with a learned potential, and not DFT, 9 runs (66 to 96 atoms): 86 to 168 s each on one shared H100.", "relaxations with a learned potential, and not DFT, 9 runs (66 to 96 atoms): 1 to 2 s each on one shared H100.", "rev-vdW-DF2 relaxation of a slab in our DFT code, 36 runs (64 to 96 atoms): 27 to 422 s each on 16 vCPUs (AMD EPYC, Intel Xeon).", "rev-vdW-DF2 single point on a slab in our DFT code, with a search for lower electronic states, 11 runs (64 to 96 atoms): 18 to 317 s each on 16 vCPUs (AMD EPYC).", "r²SCAN+rVV10 single point on a slab in our DFT code, with a search for lower electronic states, 10 runs (64 to 96 atoms): 101 to 186 s each on 16 vCPUs (AMD EPYC).", "optB88-vdW single point on a slab in our DFT code, with a search for lower electronic states, 10 runs (64 to 96 atoms): 40 to 65 s each on 16 vCPUs (AMD EPYC, Intel Xeon).", "RPBE single point on a slab in our DFT code, with a search for lower electronic states, 10 runs (64 to 96 atoms): 29 to 122 s each on 16 vCPUs (AMD EPYC, Intel Xeon).", "rev-vdW-DF2 force constants of an adsorbate by finite differences in our DFT code, 9 runs (66 to 96 atoms): 157 to 214 s each on 16 vCPUs (AMD EPYC)."]}